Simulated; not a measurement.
{"formula": "K2U2TiTe6", "space_group": "C2/m", "property": "plasma frequency and Fermi velocity", "method": {"name": "r²SCAN+rVV10", "program": "The DFT code and BoltzTraP2 26.3.1", "known_error": "In our tests on 28 metals, its plasma frequencies missed the measured ones by 13% in the median and were mostly too high, most of all in the magnets Fe and FeSn, at 1.7 and 2.6 times the measured."}, "notes": ["The sums over the Fermi surface are at 300 K, without spin–orbit coupling. The plasma frequency is Drude's, unscreened. All electrons are taken to have one mean free path λ, which isn't calculated. Correlations that make electrons heavier are left out.", "In reality an actinide's 5f bands are much changed by spin–orbit coupling and by correlation, which are left out, so these figures are only a rough guide wherever those bands reach the Fermi level.", "These are the figures of the magnetic order that is given, and can change much with that order.", "The remaining notes are on the crystal's structure and ground state.", "A partly filled 5f shell has several states in r²SCAN, and a calculation can end in one that is up to 0.1 eV per atom above the lowest, with another gap and another ranking of the magnetic orders. In our tests, r²SCAN's volumes for metals with moments on uranium ran from 4% too small to 7% too large.", "DFT can miss strong correlation in the 5f bands of uranium, so the real states at the Fermi level may be quite different.", "r²SCAN+rVV10 can give a metal moments that are too large, or that the real one lacks, and can choose the wrong order."], "caution": "Some of these results are doubtful; see the notes after them.", "values": {"plasma_frequency_eV": 0.69, "rms_fermi_velocity_1e5_m_per_s": 1.52, "resistivity_times_mean_free_path_1e-16_ohm_m2": 179, "lowest_plasma_frequency_eV": 0.05, "highest_plasma_frequency_eV": 0.84, "resistivity_times_mean_free_path_along_best_axis_1e-16_ohm_m2": 115, "resistivity_times_mean_free_path_along_worst_axis_1e-16_ohm_m2": null, "spin_polarisation_of_current_percent": 100}, "structure": {"cell": {"a": 7.467, "b": 12.811, "c": 8.723, "beta": 107.49}, "sites": [["K", "4g", 0, 0.1737, 0], ["U", "4h", 0, 0.3316, 0.5], ["Ti", "2c", 0, 0, 0.5], ["Te", "4i", 0.2403, 0, 0.294], ["Te", "8j", 0.232, 0.1542, 0.7097]], "relaxed_in": "r²SCAN+rVV10", "starting_structure": "a calculated one from the Alexandria database"}, "ground_state": {"method": "r²SCAN+rVV10", "program": "dft", "energy_above_hull_meV_per_atom": 48, "magnetic_order": "ferromagnetic", "kind_of_order_is_decided_in_this_method": false}, "notes_on_the_results": {"notes": ["The plasma frequency is 0.84 eV along a, 0.84 along b and 0.05 normal to the ab plane, with a root mean square of 0.69.", "The resistivity times λ is 115 × 10⁻¹⁶ Ω m² along a, 126 along b and 20000 normal to the ab plane, with a harmonic mean of 179. A product of over 999 isn't given as a value, since it is only rough, and the k-mesh's noise can make it far too low.", "The mean plasma frequency is 0.69 eV for the majority spin and 0.00 eV for the minority spin, which add in squares. In these sums the two spins have 0.28 and 0.00 states per eV and atom. With one relaxation time, the current's spin polarisation is 100%, in favour of the majority spin.", "A plasma frequency under 0.2 eV may be mostly the k-mesh's noise.", "A check of the slopes at some points suggests that the interpolation makes the plasma frequency about 3% too low.", "The remaining notes are on the crystal's structure and ground state.", "The ground state's moments on uranium are the spins alone, without the orbital moments that spin–orbit coupling brings. The real moments on uranium, and their order, may be quite different, and in many such metals they vanish.", "The magnetic order is undecided, since the lowest states are too close to rank with confidence.", "Spin–orbit coupling takes the ground state's density of states at the Fermi level from 0.32 to 0.39 per eV per atom."]}, "run_times": {"this_property": ["r²SCAN+rVV10 single point with band energies, 27 runs (11 atoms, 288 k-points, spin-polarised): from 1.7 min (bands at 320 k-points) to 17 min (bands at 619 k-points) on 16 vCPUs, summing to 2.6 h.", "BoltzTraP2, band interpolation and Boltzmann transport, 5 runs (11 atoms, 6 bands): from 2 s (63 irreducible k-points) to 45 s (3,094 irreducible k-points) on 4 vCPUs (AMD EPYC), summing to 56 s.", "BoltzTraP2, band interpolation and Boltzmann transport (11 atoms, 6 bands, 8,514 irreducible k-points): 2.7 min on 32 vCPUs (AMD EPYC).", "Together these used 43 vCPU-hours."]}}